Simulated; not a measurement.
{"material": "amorphous Hf₇₄Mg₁₉Al₇ oxynitride with 48% N", "nominal_atomic_percent": {"Al": 2.88, "Hf": 30.43, "Mg": 7.81, "N": 28.26, "O": 30.61}, "how_its_cells_were_made": "The learned potential PET-MAD-S 1.6 cooled 6 melts of about 101 atoms (starting temperature 4400 to 4500 K) at 98 to 290 K/ps, with its pressure corrected to DFT's, to 45% of their starting temperature, and then to 300 K in a few ps. VASP, in r²SCAN+rVV10 without spin, then relaxed each glass's atoms and volume at 0 K. Springs kept the hot anions from pairing. So fast a quench leaves more disorder than a real glass has, and the composition may really crystallise or unmix.", "cells": 6, "density": {"method": "The volume that VASP's r²SCAN+rVV10 gave after the learned potential's quench.", "known_error": "It was 4% from the measured density (root mean square) in 45 oxide glasses and dense films.", "g_per_cm3": 8.62}, "thermal_conductivity": {"method": "Calculated by the harmonic theory of Allen and Feldman, in r²SCAN+rVV10 without spin, by our plane-wave PAW DFT code. That relaxed each cell's atoms again at its volume, to 0.003 eV/Å, and found its force constants by perturbation theory, at 500 eV and Γ. They were interpolated to 4×4×4 wavevectors, with the long-ranged forces of the Born charges. A mode's diffusivity sums its couplings to the others by the heat flux, and we gave that sum's delta function a Gaussian's standard deviation of 1.1 to 1.2 meV, which is four spacings of the lower half of the modes. The modes have Bose–Einstein statistics, and the structure is frozen at every temperature. Anharmonicity, the long free paths of sound waves, any electrons' heat and a film's interfaces are left out.", "known_error": "It usually reads low, and it failed its check on films. For about 55 bulk oxide glasses at room temperature, it gave a median 0.8 of the measured value, and 0.65 to 1.1 for eight in ten. About a quarter of those were measured as diffusivities, which we multiplied by our own heat capacities. For 19 oxide and nitride films the median was 0.8 too, but that range was 0.5 to 1.6, and it predicted the changes between one laboratory's films no better than assuming none. In–Zn and In–Ga–Zn oxides read 0.45 to 0.75, and no oxide of Hf or Zr could be checked. Other temperatures are nearly unchecked, and the cold values can be much lower still, as Si₃N₄'s was at 100 K.", "numerical_tests": "In tests on three to fourteen oxide cells each, other k-points, a higher cutoff or HSE06 moved the value at 300 K by under 2%. Twice the atoms moved Al₂O₃'s by 2%, and SiO₂'s by −1 ± 8%. VASP's force constants, with our own sum, agreed within 3% in two cells.", "cautions": ["Some of these results are doubtful; see the notes after them."], "at_300_k_w_per_m_k": 0.769, "its_standard_error_over_the_cells": 0.02, "by_cell_at_300_k_w_per_m_k": {"1": 0.868, "2": 0.771, "3": 0.748, "4": 0.73, "5": 0.789, "6": 0.707}, "thermal_diffusivity_at_300_k_mm2_per_s": 0.314, "by_temperature_w_per_m_k": {"100 K": 0.376, "150 K": 0.515, "200 K": 0.626, "250 K": 0.709, "300 K": 0.769, "400 K": 0.846, "500 K": 0.889, "600 K": 0.915}, "notes_on_the_results": {"cautions": ["In cells 3 and 4, the Bragg reflections are near or over our limit for a glass, so there may be some crystalline order."]}}, "minimum_thermal_conductivity": {"method": "Cahill and Pohl's formula, for comparison, with the speeds of sound from Voigt's averages of VASP's r²SCAN+rVV10 elastic constants. For those a learned potential proposed how the ions follow a strain.", "known_error": "For about 75 oxides and nitrides, the value at 300 K was a median 1.0 times the measured one, and 0.7 to 1.6 for eight in ten. Such cells' Young's moduli average about a fifth under the measured ones, so the speeds are probably a tenth low.", "longitudinal_and_transverse_speeds_km_per_s": [5.08, 2.69], "at_300_k_w_per_m_k": 0.95, "at_high_temperature_w_per_m_k": 1.1}, "thermodynamics": {"method": "Our harmonic sums over the same r²SCAN+rVV10 modes of our DFT code, at constant volume.", "known_error": "They weren't checked against measurements. They leave out anharmonicity, expansion, the glass transition and the configurational entropy.", "heat_capacity_j_per_g_k": {"100 K": 0.118, "150 K": 0.176, "200 K": 0.222, "250 K": 0.257, "300 K": 0.283, "400 K": 0.317, "500 K": 0.336, "600 K": 0.348}, "vibrational_entropy_at_300_k_j_per_k_and_mole_of_atoms": 19.8, "zero_point_energy_mev_per_atom": 69.5}, "vibrations": {"method": "Our sums over the same harmonic r²SCAN+rVV10 modes and Allen–Feldman diffusivities of our DFT code, with the cells pooled. A participation ratio is 1 where all atoms share a mode's energy equally.", "known_error": "They weren't checked against measurements. In four cells of various glasses, VASP's wavenumbers agreed within about 5 cm⁻¹ (root mean square). So small a cell describes the lowest band poorly, and overstates a localised mode's participation ratio.", "columns": ["per cent of the modes", "their mean diffusivity in mm²/s", "per cent of the conductivity at 300 K", "their mean participation ratio at Γ", "per cent of the infrared intensity at Γ, by the Born charges of every cell"], "by_wavenumber_per_cm": {"0 to 50": [1.5, 0.917, 6.0, 0.19, 0.1], "50 to 100": [8.3, 0.46, 16.1, 0.22, 0.8], "100 to 150": [10.6, 0.361, 15.8, 0.24, 1.4], "150 to 200": [8.8, 0.292, 10.3, 0.28, 2.0], "200 to 250": [7.0, 0.22, 6.0, 0.29, 4.1], "250 to 300": [6.1, 0.223, 5.0, 0.28, 9.1], "300 to 350": [6.7, 0.257, 6.0, 0.29, 12.2], "350 to 400": [6.7, 0.3, 6.6, 0.32, 12.2], "400 to 450": [7.0, 0.302, 6.4, 0.31, 11.3], "450 to 500": [7.1, 0.294, 5.8, 0.3, 13.5], "500 to 550": [6.5, 0.288, 4.8, 0.29, 9.3], "550 to 600": [5.4, 0.278, 3.6, 0.27, 8.3], "600 to 650": [5.0, 0.267, 2.8, 0.23, 5.9], "650 to 700": [3.7, 0.286, 2.0, 0.23, 3.0], "700 to 750": [3.2, 0.263, 1.4, 0.21, 2.2], "750 to 800": [3.1, 0.208, 1.0, 0.15, 2.1], "800 to 850": [2.2, 0.111, 0.3, 0.08, 1.6], "850 to 900": [0.9, 0.073, 0.1, 0.06, 0.8], "900 to 950": [0.1, 0.036, 0.0, 0.02, 0.2]}}, "dielectric_response": {"method": "Perturbation theory in r²SCAN+rVV10 by our DFT code, on a shifted 2×2×2 mesh, with the ions' part from the harmonic modes at Γ. One soft mode can dominate that part in a cell, so these are medians over every cell.", "known_error": "These weren't themselves checked against measurements. In 356 oxide cells both constants were a median 2% above those of a method in VASP, whose static constant erred by about 25% against measured oxides. That one was 1.6 to 1.8 times too high for five of nine films with much La or Zr, and only 0.4 to 0.6 of the four highest measured constants, those of Nb₂O₅, SrTa₂O₆, LaLuO₃ and a bismuth borate.", "electronic_dielectric_constant": 5.44, "static_dielectric_constant": 21.9, "mean_born_charges_e": {"Al": 2.9, "Hf": 4.67, "Mg": 2.16, "N": -3.13, "O": -2.58}}, "notes_on_the_results": {"remarks": ["1 of the 6 melts showed Bragg peaks at first, and ended amorphous only when cooled again, faster."]}, "run_times": ["r²SCAN+rVV10 relaxation, perturbation theory with a field and Allen–Feldman sums in our DFT code, 6 runs (97 to 102 atoms): 810 to 1,114 s each on 16 vCPUs (AMD EPYC)."]}